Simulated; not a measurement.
{"material": "amorphous SiO₂/largely crystalline HfO₂ with an oxide layer of 50% Li and 50% Nb", "family": "dipole layers between amorphous silica and largely crystalline hafnia", "design": {"dopant": "Li", "codopant": "Nb", "share": 50}, "added_cations_1e14_per_cm2": {"Li": 3.63, "Nb": 3.63}, "method": "Learned potentials made this structure. NEP89 quenched the two films, and PET-MAD relaxed them, and then, with every mass set to 25 u, melted the middle of the stack at 5000 K, held it at 3200 K for 4.5 ps, cooled it to 1400 K in 9 ps and then to 100 K, and relaxed it. r²SCAN at 500 eV (PAW, Γ point, dipole correction) then relaxed it for up to 12 steps, towards 0.12 eV/Å. Atoms tagged 0 stayed where the potentials put them, and those tagged 2 moved as one body. The undoped stacks' and crystalline oxides' values were calculated beforehand in the DFT code, with the same PAW files. A threshold shift is the vacuum step of a blank, which is the same stack with a layer of HfO₂, less this stack's.", "check_against_measurements": "This method missed its check: for six elements, differences between mean shifts were 0.32 V off, where 0.25 was allowed and predicting no change gives 0.44. That supports a large change's direction, and not its size. The other quantities are unchecked. No measured shift was compared for Li. No measured shift was compared for Nb.", "limits": "There is no silicon channel, gate metal or fixed charge, and the layer was put at the interface by hand. The potentials have no explicit long-range electrostatics. PET-MAD's energies favour large dipoles more than r²SCAN's do, so it probably exaggerates differences between layers. The slab's free faces can set its gap. The melt's height is fixed by an assumed volume for each oxide, which the added thickness mostly repeats.", "note": "This is one small glass. Its step scatters from glass to glass by 0.6 to 1.2 V, depending on the layer, so only the mean of many is a prediction. A state's shares are as the DFT code divides it among the atoms, and another division would give other shares.", "zero_of_the_shifts": "The blank only adds HfO₂ to HfO₂, which should shift nothing, yet its vacuum step lies 0.26 ± 0.05 V from that of the stack with no layer, for an unknown cause. So the zero of these shifts is unsure by about that much, and those from the blank were mostly more negative than the measured ones.", "threshold_shift_of_all_cells_V": {"mean": -0.575, "standard_error": 0.079, "cells": 125, "mean_from_the_stack_with_no_layer": -0.315}, "r2SCAN": {"vacuum_step_hafnia_less_silica_eV": 0.04, "slab_gap_eV": 2.748, "highest_filled_state_shares": {"Si": 0.0, "O": 0.96, "Hf": 0.04, "Nb": 0.0, "Li": 0.0}, "lowest_empty_state_shares": {"Si": 0.01, "O": 0.34, "Hf": 0.04, "Nb": 0.6, "Li": 0.0}, "threshold_shift_V": -2.061, "largest_force_left_eV_per_angstrom": 0.095, "dopants": {"Li": {"effective_coordination_number": 3.4, "oxygen_bond_angstrom": 2.001, "share_of_its_oxygens_on_Si": 0.46, "share_of_its_oxygens_on_Hf": 0.54}, "Nb": {"effective_coordination_number": 4.87, "oxygen_bond_angstrom": 1.944, "share_of_its_oxygens_on_Si": 0.24, "share_of_its_oxygens_on_Hf": 0.71}}, "Si_O_Si_bridges": 42, "oxygens_on_one_Si": 12, "O_O_bonds": 0}, "structure_from_the_learned_potentials": {"cell_angstrom": [10.5, 10.5, 29.0], "elements": "Si O O Si O O Si O O O O O O O O O O O Si Si O Si O O O O Si Si O O Si O O Si Si O Si O Si Si O O O O Si Si O O O O O O O Si Si O O O Si Si Si O O Si O O O Si O O O Si O Hf Hf O Hf O O O Hf O O Hf O O O O O O Hf Hf Hf O O O O Hf O Hf Hf O O Hf Hf O O Hf O Hf Hf O Hf O Hf O Hf O O O O O Hf O O Hf O O O Hf O O O O O O O O O O O Hf O Hf Nb O O Li O O O Li Nb O O O Li O Nb O O Nb O Li", "tags": "11011001011100100110111101100100010001010000011110010010001101101000101011122212211221222112121122221112122112222112111122112212112121122122111211111111111111111111", "positions_angstrom": [[3.224, 10.072, 11.621], [3.371, 6.771, 9.94], [6.627, 9.704, 5.598], [0.884, 1.627, 11.864], [6.324, 6.03, 12.159], [6.718, 4.893, 7.791], [4.509, 2.993, 8.504], [5.877, 2.958, 9.429], [7.6, 8.615, 7.889], [1.675, 7.335, 15.44], [3.917, 6.034, 13.781], [6.983, 0.046, 9.792], [5.556, 5.339, 5.454], [1.045, 4.351, 6.115], [3.962, 10.017, 10.167], [8.348, 3.036, 8.455], [1.243, 9.675, 5.728], [7.751, 4.859, 10.138], [9.179, 5.629, 10.271], [0.204, 8.68, 6.505], [3.051, 8.484, 11.969], [2.095, 0.919, 16.414], [0.306, 1.81, 13.349], [9.616, 6.69, 9.113], [4.457, 6.346, 7.574], [3.187, 1.343, 15.183], [2.347, 7.32, 11.068], [7.862, 9.688, 6.674], [9.864, 2.401, 6.418], [10.307, 4.503, 10.378], [4.021, 10.445, 8.614], [7.293, 3.114, 6.006], [2.915, 6.08, 5.481], [0.508, 3.113, 10.018], [3.371, 5.82, 8.637], [4.822, 3.277, 6.925], [7.117, 3.914, 9.035], [10.194, 1.766, 10.649], [1.555, 5.878, 6.37], [7.414, 7.142, 11.788], [3.652, 4.265, 9.054], [3.831, 10.454, 5.494], [1.917, 5.953, 7.952], [3.85, 1.557, 8.704], [6.113, 4.17, 6.453], [2.704, 5.124, 13.088], [6.912, 7.919, 10.454], [8.919, 6.505, 11.595], [3.413, 9.431, 14.51], [1.891, 1.73, 6.347], [5.171, 9.845, 7.632], [1.754, 0.271, 11.665], [8.015, 0.734, 7.163], [0.844, 2.901, 6.851], [4.16, 0.318, 14.31], [9.223, 9.119, 5.996], [2.683, 10.059, 7.779], [0.941, 3.118, 8.465], [10.277, 8.162, 9.426], [7.53, 9.102, 9.496], [2.395, 0.167, 6.292], [3.686, 3.929, 12.652], [7.666, 8.03, 13.146], [8.362, 2.306, 6.984], [1.013, 7.961, 10.439], [4.749, 7.971, 5.575], [0.517, 7.113, 6.113], [4.431, 6.442, 5.96], [9.132, 9.14, 10.04], [0.293, 8.938, 8.112], [1.693, 2.88, 11.138], [5.069, 9.499, 6.033], [7.647, 8.323, 19.175], [9.117, 4.04, 17.93], [6.9, 10.233, 16.511], [3.691, 9.111, 21.726], [4.808, 7.362, 22.015], [6.173, 0.359, 23.488], [2.817, 4.9, 19.029], [3.69, 5.616, 21.727], [4.806, 0.361, 22.013], [3.963, 4.295, 16.624], [2.209, 7.474, 18.899], [7.472, 9.105, 23.116], [3.691, 2.113, 21.725], [8.344, 5.774, 17.582], [8.941, 5.608, 21.727], [6.218, 2.105, 21.529], [8.616, 0.355, 23.538], [10.487, 8.798, 17.483], [6.16, 4.106, 16.497], [2.223, 9.109, 23.12], [1.022, 5.75, 19.481], [3.367, 3.863, 23.539], [10.068, 7.132, 19.834], [5.098, 0.466, 19.918], [8.616, 3.854, 23.537], [4.806, 3.864, 22.013], [8.621, 7.357, 23.544], [7.468, 2.104, 23.114], [3.934, 7.633, 14.972], [10.414, 4.106, 19.525], [8.016, 8.494, 16.312], [2.22, 2.111, 23.115], [4.16, 6.328, 18.483], [0.924, 3.862, 23.489], [8.943, 9.105, 21.726], [9.036, 7.556, 18.156], [5.431, 9.379, 17.411], [10.06, 7.357, 22.018], [10.056, 3.856, 22.014], [0.972, 9.1, 21.536], [7.471, 5.606, 23.116], [9.3, 6.45, 14.847], [5.94, 9.24, 19.334], [3.372, 7.364, 23.546], [3.68, 3.212, 18.242], [4.895, 7.549, 19.833], [0.585, 1.07, 15.875], [0.482, 6.07, 17.453], [6.219, 9.103, 21.532], [6.179, 7.357, 23.489], [6.397, 2.058, 19.397], [4.918, 3.491, 19.87], [6.174, 3.86, 23.487], [2.22, 5.612, 23.119], [7.924, 3.124, 16.572], [0.968, 2.105, 21.531], [10.335, 3.724, 16.079], [0.449, 5.654, 15.472], [6.219, 5.607, 21.531], [6.242, 2.899, 12.256], [0.969, 5.605, 21.533], [7.763, 3.503, 19.282], [8.501, 3.048, 13.808], [3.367, 0.363, 23.538], [8.94, 2.104, 21.723], [5.613, 3.206, 14.728], [0.929, 7.356, 23.494], [0.925, 0.361, 23.488], [7.302, 0.471, 18.322], [5.538, 4.543, 13.184], [5.809, 8.126, 15.003], [10.057, 0.356, 22.014], [7.045, 1.803, 13.621], [5.824, 5.429, 18.035], [6.594, 5.577, 14.96], [6.817, 5.184, 19.725], [5.462, 2.421, 17.601], [4.164, 0.444, 12.655], [3.716, 7.346, 16.883], [6.217, 1.368, 10.846], [7.53, 7.258, 14.861], [8.33, 0.902, 15.205], [2.328, 1.927, 17.633], [1.955, 6.066, 12.009], [8.669, 0.5, 10.747], [1.656, 4.663, 14.211], [9.734, 2.179, 15.005], [7.621, 0.673, 12.411], [5.729, 0.501, 14.784], [1.688, 8.19, 17.239], [2.396, 9.911, 16.946], [3.564, 3.251, 15.064]]}, "structure_after_r2SCAN": {"cell_angstrom": [10.5, 10.5, 29.0], "elements": "Si O O Si O O Si O O O O O O O O O O O Si Si O Si O O O O Si Si O O Si O O Si Si O Si O Si Si O O O O Si Si O O O O O O O Si Si O O O Si Si Si O O Si O O O Si O O O Si O Hf Hf O Hf O O O Hf O O Hf O O O O O O Hf Hf Hf O O O O Hf O Hf Hf O O Hf Hf O O Hf O Hf Hf O Hf O Hf O Hf O O O O O Hf O O Hf O O O Hf O O O O O O O O O O O Hf O Hf Nb O O Li O O O Li Nb O O O Li O Nb O O Nb O Li", "tags": "11011001011100100110111101100100010001010000011110010010001101101000101011122212211221222112121122221112122112222112111122112212112121122122111211111111111111111111", "positions_angstrom": [[3.255, 10.057, 11.608], [3.404, 6.772, 9.93], [6.627, 9.704, 5.598], [0.931, 1.604, 11.892], [6.504, 6.02, 12.237], [6.718, 4.893, 7.791], [4.509, 2.993, 8.504], [5.874, 2.968, 9.422], [7.6, 8.615, 7.889], [1.86, 7.209, 15.354], [4.086, 5.952, 13.725], [7.028, 0.042, 9.764], [5.556, 5.339, 5.454], [1.045, 4.351, 6.115], [4.0, 10.005, 10.157], [8.348, 3.036, 8.455], [1.243, 9.675, 5.728], [7.779, 4.865, 10.118], [9.22, 5.61, 10.228], [0.204, 8.68, 6.505], [3.083, 8.472, 11.943], [2.154, 0.767, 16.415], [0.409, 1.733, 13.388], [9.642, 6.67, 9.059], [4.457, 6.346, 7.574], [3.205, 1.22, 15.155], [2.382, 7.294, 11.073], [7.862, 9.688, 6.674], [9.864, 2.401, 6.418], [10.342, 4.485, 10.36], [4.021, 10.445, 8.614], [7.293, 3.114, 6.006], [2.915, 6.08, 5.481], [0.537, 3.085, 10.034], [3.371, 5.82, 8.637], [4.822, 3.277, 6.925], [7.117, 3.914, 9.035], [10.234, 1.74, 10.663], [1.555, 5.878, 6.37], [7.547, 7.156, 11.813], [3.652, 4.265, 9.054], [3.831, 10.454, 5.494], [1.917, 5.953, 7.952], [3.85, 1.557, 8.704], [6.113, 4.17, 6.453], [2.881, 5.05, 13.019], [6.973, 7.922, 10.497], [9.031, 6.51, 11.541], [3.552, 9.292, 14.456], [1.891, 1.73, 6.347], [5.171, 9.845, 7.632], [1.793, 0.252, 11.611], [8.015, 0.734, 7.163], [0.844, 2.901, 6.851], [4.207, 0.223, 14.298], [9.223, 9.119, 5.996], [2.683, 10.059, 7.779], [0.941, 3.118, 8.465], [10.303, 8.131, 9.422], [7.563, 9.09, 9.502], [2.395, 0.167, 6.292], [3.879, 3.912, 12.471], [7.873, 8.004, 13.173], [8.362, 2.306, 6.984], [1.039, 7.905, 10.428], [4.749, 7.971, 5.575], [0.517, 7.113, 6.113], [4.431, 6.442, 5.96], [9.168, 9.117, 10.038], [0.293, 8.938, 8.112], [1.721, 2.874, 11.157], [5.069, 9.499, 6.033], [7.873, 8.155, 19.166], [9.35, 3.83, 17.908], [6.943, 9.938, 16.424], [3.917, 8.919, 21.702], [5.034, 7.171, 21.991], [6.399, 0.168, 23.464], [3.043, 4.725, 18.971], [3.915, 5.424, 21.703], [5.032, 0.17, 21.989], [4.144, 4.068, 16.56], [2.441, 7.315, 18.878], [7.698, 8.913, 23.092], [3.917, 1.922, 21.701], [8.605, 5.568, 17.61], [9.167, 5.417, 21.703], [6.443, 1.914, 21.505], [8.842, 0.164, 23.514], [10.673, 8.64, 17.47], [6.32, 3.892, 16.451], [2.449, 8.918, 23.096], [1.264, 5.594, 19.468], [3.593, 3.671, 23.515], [10.304, 6.954, 19.806], [5.297, 0.267, 19.892], [8.842, 3.662, 23.513], [5.031, 3.672, 21.989], [8.846, 7.165, 23.52], [7.694, 1.913, 23.09], [4.119, 7.52, 14.937], [10.658, 3.95, 19.446], [8.187, 8.251, 16.296], [2.446, 1.92, 23.091], [4.367, 6.171, 18.443], [1.15, 3.67, 23.465], [9.168, 8.913, 21.702], [9.25, 7.378, 18.159], [5.545, 9.079, 17.427], [10.286, 7.165, 21.994], [10.282, 3.665, 21.99], [1.197, 8.908, 21.512], [7.697, 5.414, 23.092], [9.465, 6.251, 14.787], [6.151, 9.039, 19.33], [3.598, 7.172, 23.522], [3.866, 3.019, 18.198], [5.122, 7.337, 19.809], [0.618, 0.951, 15.937], [0.754, 5.99, 17.391], [6.445, 8.911, 21.508], [6.405, 7.165, 23.465], [6.566, 1.83, 19.362], [5.132, 3.285, 19.817], [6.4, 3.668, 23.463], [2.446, 5.42, 23.095], [8.18, 2.933, 16.426], [1.193, 1.914, 21.507], [10.534, 3.623, 16.056], [0.656, 5.524, 15.42], [6.444, 5.415, 21.507], [6.45, 2.833, 12.201], [1.194, 5.414, 21.509], [7.961, 3.245, 19.175], [8.625, 2.848, 13.741], [3.592, 0.171, 23.514], [9.166, 1.912, 21.699], [5.732, 3.052, 14.64], [1.155, 7.164, 23.47], [1.151, 0.17, 23.464], [7.402, 0.232, 18.197], [5.714, 4.439, 13.128], [6.009, 8.038, 14.997], [10.282, 0.164, 21.99], [7.114, 1.653, 13.621], [6.011, 5.22, 17.962], [6.739, 5.416, 14.958], [6.962, 4.906, 19.685], [5.657, 2.236, 17.55], [4.194, 0.417, 12.65], [3.875, 7.105, 16.811], [6.256, 1.274, 10.902], [7.716, 7.083, 14.824], [8.359, 0.716, 15.153], [2.474, 1.743, 17.644], [2.054, 6.028, 12.02], [8.701, 0.47, 10.784], [1.903, 4.518, 14.179], [9.74, 2.059, 15.083], [7.534, 0.475, 12.388], [5.761, 0.38, 14.796], [1.854, 7.985, 17.204], [2.509, 9.742, 16.859], [3.561, 3.162, 15.004]]}, "run_times": ["melt and quench of 2 cells with the learned potential PET-MAD, 64 runs (164 atoms): 2,127 to 5,883 s each on 4 vCPUs (AMD EPYC, Intel Xeon).", "r²SCAN relaxation, 125 runs (164 atoms): 100 to 627 s each on 16 vCPUs (AMD EPYC, Intel Xeon).", "HSE06 single point, 4 runs (164 atoms): 667 to 823 s each on 16 vCPUs (AMD EPYC, Intel Xeon)."]}